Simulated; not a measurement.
{"formula": "Li2NiMn(PO4)2", "space_group": "P2_1/m", "property": "altermagnetism and spin splitting", "method": {"name": "r²SCAN+U (U = 2.4 eV on Ni and 1.7 eV on Mn)", "program": "dft", "known_error": "Its classing of a given order agreed with a second analysis for all 137 antiferromagnets in our tests, so it is as sure as the calculated order and structure."}, "notes": ["In the calculated order, spins are opposed in all of the Mn–Ni pairs at 3.85 Å and in none of the Mn–Mn pairs at 4.71 Å. The real crystal's pattern can be another.", "The remaining notes are on the crystal's structure and ground state.", "In our tests on oxides, the gap in r²SCAN with a U missed measured ones by 0.5 eV on average, and was about as often too wide as too narrow.", "r²SCAN+U can choose the wrong magnetic order, or give one to a crystal that really has none."], "structure": {"cell": {"a": 4.706, "b": 5.978, "c": 10.249, "beta": 89.97}, "sites": [["Li", "2a", 0, 0, 0], ["Li", "2d", 0.5, 0, 0.5], ["Ni", "2e", 0.022, 0.25, 0.7201], ["Mn", "2e", 0.4783, 0.25, 0.2238], ["P", "2e", 0.5924, 0.25, 0.9018], ["P", "2e", 0.9177, 0.25, 0.4132], ["O", "2e", 0.2407, 0.25, 0.4103], ["O", "2e", 0.2684, 0.25, 0.8949], ["O", "2e", 0.7066, 0.25, 0.0426], ["O", "2e", 0.7911, 0.25, 0.5523], ["O", "4f", 0.2158, 0.5442, 0.658], ["O", "4f", 0.2663, 0.5465, 0.1673]], "relaxed_in": "r²SCAN+U (U = 2.4 eV on Ni and 1.7 eV on Mn)", "starting_structure": "a calculated one from the Materials Project"}, "values": {"is_altermagnet": false, "largest_spin_moment_within_a_sphere_μB": 4.23}, "ground_state": {"method": "r²SCAN+U", "program": "dft", "energy_above_hull_meV_per_atom": 4, "magnetic_order": "antiferromagnetic"}, "notes_on_the_results": {"notes": ["It isn't an altermagnet, since an inversion takes one spin's atoms to the other's, which makes the two spins' bands the same at every k-point. None of the orders that were searched is one."]}}